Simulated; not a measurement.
{"formula": "Ca2ZnAl6", "space_group": "C2/m", "property": "relaxed structure and formation energy", "method": {"name": "r²SCAN", "program": "dft", "known_error": "On alloys and other crystals with few anions or none in our tests, it missed measured formation enthalpies by 0.05 eV per atom and volumes by 1.5% on average. Its competing phases and elements may have used any of our builds. Put on one zero, their energies agreed within 0.13 meV per atom in nine of ten, but about one magnetic run in fifty ended in another state."}, "notes": ["A learned potential took the relaxation's first steps, and DFT finished it. No distortion of lower symmetry was looked for, except any that an order of spins or orbitals brings, so the crystal may be unstable against one.", "The hull is built from a list of measured and predicted phases of these elements, in the same method. Most of those were relaxed by a learned potential and then loosely by DFT, which in a few left the potential's cell as it was.", "The states at the Fermi level are averaged over about 0.1 eV.", "A label such as Al1 counts that element's sites, in the structure's order.", "The formation energy is relative to fcc Ca, hcp Zn and fcc Al.", "Our list of phases has no other structure of this formula, so none was compared."], "structure": {"cell": {"a": 9.987, "b": 5.855, "c": 6.316, "beta": 103.44}, "sites": [["Ca", "4i", 0.3511, 0, 0.131], ["Zn", "2a", 0, 0, 0], ["Al", "4i", 0.1189, 0, 0.6773], ["Al", "8j", 0.1338, 0.2667, 0.3403]], "relaxed_in": "r²SCAN", "before_relaxation": {"source": "a calculated one from the Alexandria database", "space_group": "C2/m", "cell": {"a": 10.102, "b": 5.937, "c": 6.279, "beta": 103.71}, "sites": [["Ca", "4i", 0.3505, 0, 0.1345], ["Zn", "2a", 0, 0, 0], ["Al", "4i", 0.1196, 0, 0.6774], ["Al", "8j", 0.1327, 0.2695, 0.3425]]}}, "values": {"formation_energy_eV_per_atom": -0.213, "energy_above_hull_meV_per_atom": 84, "cohesive_energy_eV_per_atom": 3.23, "band_gap_eV": 0.0, "states_at_fermi_level_per_eV_per_atom": 0.33, "unenhanced_sommerfeld_coefficient_mJ_per_K2_per_mol_of_atoms": 0.78, "density_g_per_cm3": 2.84, "volume_Å3_per_atom": 19.96, "magnetic_order": "none", "dimensions_of_bonding": 3, "is_polar": false, "nearest_neighbours_Å": {"Zn–Al": 2.59, "Al–Al": 2.67, "Ca–Al": 3.14}, "neighbours": {"Ca": "11 Al at 3.14 to 3.58 Å, 3 Zn (1 at 3.41 and 2 at 3.47 Å) and 3 Ca at 3.72 Å", "Zn": "6 Al (2 at 2.59 and 4 at 2.74 Å) and 6 Ca (2 at 3.41 and 4 at 3.47 Å) [icosahedron]", "Al1": "1 Zn at 2.59 Å, 7 Al at 2.67 to 2.95 Å and 3 Ca (2 at 3.16 and 1 at 3.24 Å)", "Al2": "6 Al at 2.67 to 3.12 Å, 1 Zn at 2.74 Å and 4 Ca at 3.14 to 3.58 Å"}, "lowest_mixture_of_other_formulas": [{"formula": "Ca2ZnAl7", "space_group": "P4mm", "share_of_atoms": 0.556, "formation_energy_eV_per_atom": -0.268, "structure_is_by_analogy": true}, {"formula": "CaZnAl3", "space_group": "I4mm", "share_of_atoms": 0.278, "formation_energy_eV_per_atom": -0.314, "structure_is_from": "OQMD"}, {"formula": "CaAl2", "space_group": "Fd-3m", "share_of_atoms": 0.167, "formation_energy_eV_per_atom": -0.363, "structure_is_from": "the Materials Project"}], "energy_above_that_mixture_meV_per_atom": 84}, "notes_on_the_results": {"notes": ["No moments survive from a start with parallel spins."]}, "run_times": {"relaxation_and_ground_state": ["The learned potential PET-MAD, first guess at the structure, which DFT may not use (9 atoms): 16 s on 4 vCPUs (AMD EPYC).", "r²SCAN single point, 3 runs (9 atoms): from 12 s (48 k-points, spin-polarised) to 19 s (180 k-points, spin-polarised, light settings) on 4 vCPUs (AMD EPYC), summing to 43 s.", "r²SCAN single point (9 atoms, 540 k-points): 8 s on 16 vCPUs (AMD EPYC).", "r²SCAN relaxation, 2 runs (9 atoms): 8 s (245 k-points, 5 steps) and 12 s (540 k-points, 3 steps) on 16 vCPUs (AMD EPYC).", "r²SCAN single point with band energies (9 atoms, 240 k-points, bands at 375 k-points): 12 s on 16 vCPUs (AMD EPYC).", "Together these used 15 vCPU-minutes."]}}